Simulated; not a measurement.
{"formula": "Nb2Ni", "space_group": "I4/mcm", "property": "relaxed structure and formation energy", "method": {"name": "r²SCAN", "program": "dft", "known_error": "On alloys and other crystals with few anions or none in our tests, it missed measured formation enthalpies by 0.05 eV per atom and volumes by 1.5% on average. Its competing phases and elements may have used any of our builds. Put on one zero, their energies agreed within 0.13 meV per atom in nine of ten, but about one magnetic run in fifty ended in another state."}, "notes": ["A learned potential took the relaxation's first steps, and DFT finished it. No distortion of lower symmetry was looked for, except any that an order of spins or orbitals brings, so the crystal may be unstable against one.", "The hull is built from a list of measured and predicted phases of these elements, in the same method. Most of those were relaxed by a learned potential and then loosely by DFT, which in a few left the potential's cell as it was.", "In our tests the cohesive energies of 22 transition metals missed by 0.4 eV per atom on average, and a compound carries its elements' errors in proportion.", "The states at the Fermi level are averaged over about 0.1 eV.", "The formation energy is relative to bcc Nb and ferromagnetic fcc Ni."], "values": {"formation_energy_eV_per_atom": -0.169, "energy_above_hull_meV_per_atom": 0, "cohesive_energy_eV_per_atom": 6.01, "band_gap_eV": 0.0, "states_at_fermi_level_per_eV_per_atom": 1.18, "unenhanced_sommerfeld_coefficient_mJ_per_K2_per_mol_of_atoms": 2.78, "density_g_per_cm3": 8.69, "volume_Å3_per_atom": 15.57, "magnetic_order": "none", "dimensions_of_bonding": 3, "is_polar": false, "nearest_neighbours_Å": {"Ni–Ni": 2.43, "Nb–Ni": 2.63}, "neighbours": {"Nb": "4 Ni at 2.63 Å and 11 Nb at 2.78 to 3.31 Å", "Ni": "2 Ni at 2.43 Å and 8 Nb at 2.63 Å"}, "lowest_mixture_of_other_formulas": [{"formula": "Nb7Ni6", "space_group": "R-3m", "share_of_atoms": 0.722, "formation_energy_eV_per_atom": -0.21, "structure_is_from": "the Materials Project"}, {"formula": "Nb", "share_of_atoms": 0.278}], "energy_above_that_mixture_meV_per_atom": -18}, "structure": {"cell": {"a": 6.205, "c": 4.854}, "sites": [["Nb", "8h", 0.1581, 0.6581, 0], ["Ni", "4a", 0, 0, 0.25]], "relaxed_in": "r²SCAN", "before_relaxation": {"source": "a guess, made by putting other elements into another crystal's structure, and relaxing or resizing it with learned potentials", "space_group": "I4/mcm", "cell": {"a": 6.24, "c": 4.864}, "sites": [["Nb", "8h", 0.1588, 0.6588, 0], ["Ni", "4a", 0, 0, 0.25]]}}, "notes_on_the_results": {"notes": ["Learned potentials relaxed some other structures of this formula and put them higher, and DFT didn't calculate them, so one may still be lower. The nearest are in space groups P4_2/mnm and Fmmm, and are estimated to lie about 55 and 90 meV per atom higher.", "The relaxed crystal is itself among the listed phases, one built by analogy with a form of Ta₂Ni.", "No lower state came from starting with parallel or opposed spins."]}, "run_times": {"relaxation_and_ground_state": ["The learned potential PET-OMat, first guess at the structure, which DFT may not use (6 atoms): 11 s on 4 vCPUs (AMD EPYC).", "r²SCAN single point, 16 runs: from 4 s (6 atoms, 320 k-points, light settings) to 49 s (6 atoms, 320 k-points, spin-polarised, light settings) on 4 vCPUs (Intel Xeon), summing to 4.0 min.", "r²SCAN relaxation (6 atoms, 8×8×8 k-mesh, 5 steps): 10 s on 4 vCPUs (Intel Xeon).", "r²SCAN single point with band energies (6 atoms, 8×8×8 k-mesh, bands at 248 k-points): 8 s on 4 vCPUs (Intel Xeon).", "Together these used 18 vCPU-minutes."]}}